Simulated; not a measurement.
{"formula": "BaPd3F9", "space_group": "C222_1", "property": "electric field gradients and quadrupole couplings", "method": {"name": "r²SCAN", "program": "dft", "known_error": "In our tests on 74 crystals, none a known magnet or with a U, 83 quadrupole couplings lay typically 10% from the measured ones, but small ones can be far off, and in four salts with nearly degenerate d orbitals Fe's Mössbauer splittings were mostly 1.6 to 3 times too large."}, "notes": ["The gradients are for atoms at rest. Vzz is the tensor's principal value of largest size. A coupling is the size of eQVzz/h, for the isotope's tabulated quadrupole moment Q (Stone, IAEA, INDC(NDS)-0833, 2021). A site's number counts its element's sites in the structure's order.", "The gradients are those of the magnetic state, whose order, uneven filling of the orbitals or slight distortion can give a site a gradient or an asymmetry that the structure's symmetry forbids. Where it makes a site's atoms differ, the largest is given. An NQR line leaves out the hyperfine field of that order, which would split it.", "The remaining notes are on the crystal's structure and ground state.", "r²SCAN can choose the wrong magnetic order, or give one to a crystal that really has none."], "caution": "Some of these results are doubtful; see the notes after them.", "values": {"sites": {"Ba": {"Vzz_1e21_V_per_m2": -11.5, "asymmetry": 0.29, "Vzz_axis": "towards a neighbouring F", "isotope": "137Ba", "quadrupole_coupling_size_MHz": 65.9, "highest_NQR_line_MHz": 33.4}, "Pd1": {"Vzz_1e21_V_per_m2": null}, "Pd2": {"Vzz_1e21_V_per_m2": null}, "F1": {"Vzz_1e21_V_per_m2": -16.8, "asymmetry": 0.63}, "F2": {"Vzz_1e21_V_per_m2": 18.4, "asymmetry": 0.36}, "F3": {"Vzz_1e21_V_per_m2": 10.7, "asymmetry": 0.13}, "F4": {"Vzz_1e21_V_per_m2": 17.1, "asymmetry": 0.16}, "F5": {"Vzz_1e21_V_per_m2": 17.1, "asymmetry": 0.52}}}, "structure": {"cell": {"a": 8.093, "b": 12.876, "c": 7.939}, "sites": [["Ba", "4b", 0, 0.0993, 0.25], ["Pd", "4b", 0, 0.7981, 0.25], ["Pd", "8c", 0.0948, 0.3995, 0.3905], ["F", "4a", 0.5538, 0, 0], ["F", "8c", 0.0114, 0.2836, 0.9957], ["F", "8c", 0.0055, 0.0844, 0.5769], ["F", "8c", 0.2052, 0.4762, 0.6943], ["F", "8c", 0.2329, 0.2942, 0.2785]], "relaxed_in": "r²SCAN", "starting_structure": "a calculated one from the Alexandria database"}, "ground_state": {"method": "r²SCAN", "program": "dft", "energy_above_hull_meV_per_atom": 85, "magnetic_order": "antiferromagnetic"}, "notes_on_the_results": {"notes": ["In 10²¹ V/m², Vzz comes out as +4.01 (asymmetry 0.14) at Pd1 and −9.46 (asymmetry 0.36) at Pd2. That isn't given as a value, since it's what is left of large parts that cancel, on which our codes have disagreed.", "The remaining notes are on the crystal's structure and ground state.", "Without a U, the gap in r²SCAN of a compound with moments on an open d shell can be several times too narrow."]}, "run_times": {"this_property": ["r²SCAN single point with electric field gradients (52 atoms, 64 k-points, spin-polarised): 67 s on 16 vCPUs (AMD EPYC)."]}}